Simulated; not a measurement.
{"formula": "K2FeAlB2P4O16(OH)2", "space_group": "P1", "property": "band gap", "method": {"name": "HSE06, without phonons or spin–orbit coupling", "program": "dft", "known_error": "In our tests on 44 magnetic insulators of 3d metals, HSE06 missed the measured gap, mostly an edge of absorption, by 0.7 eV on average, and was usually too wide."}, "notes": ["Whether the gap is direct is judged in the zone of the magnetic cell, which is twice as large as the crystal's primitive cell and folds its bands.", "Excitations within a partly filled d shell can absorb light far below this gap.", "The remaining notes are on the crystal's structure and ground state.", "r²SCAN+U can choose the wrong magnetic order, or give one to a crystal that really has none."], "values": {"band_gap_eV": 4.22, "gap_type": "direct", "least_direct_gap_eV": 4.22, "sizes_of_the_largest_moments_within_atomic_spheres_μB": {"Fe": 4.08}}, "structure": {"cell": {"a": 5.1, "b": 8.078, "c": 8.261, "alpha": 86.55, "beta": 80.58, "gamma": 86.55}, "sites": [["K", "1a", 0, 0, 0], ["K", "1a", 0.4486, 0.6517, 0.2289], ["Fe", "1a", 0.9879, 0.5196, 0.9286], ["Al", "1a", 0.4567, 0.1288, 0.3072], ["H", "1a", 0.2174, 0.5506, 0.6304], ["H", "1a", 0.2898, 0.208, 0.5946], ["B", "1a", 0.5978, 0.0624, 0.6673], ["B", "1a", 0.8523, 0.5936, 0.5602], ["P", "1a", 0.4991, 0.2611, 0.9343], ["P", "1a", 0.5217, 0.7474, 0.8138], ["P", "1a", 0.9255, 0.9138, 0.4161], ["P", "1a", 0.94, 0.3809, 0.3055], ["O", "1a", 0.0336, 0.5286, 0.6726], ["O", "1a", 0.1804, 0.9785, 0.3205], ["O", "1a", 0.2171, 0.3157, 0.3338], ["O", "1a", 0.2189, 0.3136, 0.9002], ["O", "1a", 0.2724, 0.6811, 0.9151], ["O", "1a", 0.4371, 0.1367, 0.5465], ["O", "1a", 0.4441, 0.93, 0.7649], ["O", "1a", 0.4809, 0.1286, 0.0762], ["O", "1a", 0.5944, 0.6517, 0.6522], ["O", "1a", 0.6514, 0.4087, 0.9642], ["O", "1a", 0.6611, 0.1815, 0.7784], ["O", "1a", 0.692, 0.9328, 0.321], ["O", "1a", 0.7525, 0.7371, 0.9097], ["O", "1a", 0.7664, 0.2471, 0.2709], ["O", "1a", 0.7857, 0.4652, 0.461], ["O", "1a", 0.8529, -0.0022, 0.5825], ["O", "1a", 0.9705, 0.5195, 0.1682], ["O", "1a", 0.9907, 0.726, 0.4536]], "relaxed_in": "r²SCAN+U (U = 2.5 eV on Fe)", "starting_structure": "a calculated one from the Materials Project"}, "ground_state": {"method": "r²SCAN+U", "program": "dft", "energy_above_hull_meV_per_atom": 0, "band_gap_eV": 3.05, "magnetic_order": "antiferromagnetic"}, "run_times": {"this_property": ["HSE06 single point with band energies (60 atoms, 8 k-points, bands at 5 k-points, spin-polarised): 2.8 min on 32 vCPUs (Intel Xeon)."]}}